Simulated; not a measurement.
{"series": "Permittivity and gap: Ruddlesden–Popper Sr₃Hf₂O₇, as a (001) film under biaxial strain", "what_changes": "the strain", "about": "These values are gathered from the members' own records, and the series may have further members that aren't given here. A pair of members is compared in the methods that have both. The methods disagree on it if two put it in opposite orders, each by more than any stated margin, and it's otherwise too close to tell if one is within that margin. Signs are counted likewise. A percentage is null where the mean size is within the margin. Agreement between methods doesn't show that they're right.", "quantities": [{"quantity": "1000 over the static permittivity normal to the film", "methods_and_checks": ["DFT in VASP at 0 K, in small ordered cells, from structures that the learned potential PET-MAD proposed. Each functional has its own relaxations. A ferroelectric cell's permittivity is that of one frozen domain. So a dopant or strain that makes it more polar can lower it here, and yet raise it at room temperature, by bringing the Curie point nearer. No such permittivity has a check against measurements. Of the checks against measurements that bear on such cells, r²SCAN+rVV10 passed 2 and missed 1, as the members' records say."], "members": [{"member": "−2%", "r²SCAN+rVV10": 60.7, "PBEsol": 56.7, "LDA": 60.0}, {"member": "0%", "note": "By formal charges, its ions' shifts give a polarisation in µC/cm² of 4 in r²SCAN+rVV10, 5.4 in PBEsol and 5.7 in the LDA.", "r²SCAN+rVV10": 59.8, "PBEsol": 56.4, "LDA": 59.0}, {"member": "+2%", "note": "By formal charges, its ions' shifts give a polarisation in µC/cm² of 5.3 in r²SCAN+rVV10, 7.3 in PBEsol and 7.8 in the LDA. Its own record lists a doubt.", "r²SCAN+rVV10": 62.8, "PBEsol": 59.8, "LDA": 62.8}], "agreement": {"margin": 0.6, "all methods": {"on_each_member's_sign": {"agree": 3, "disagree": 0}, "on_each_pair's_order": {"agree": 2, "disagree": 0, "too_close_to_tell": 1}}, "PBEsol against r²SCAN+rVV10": {"on_each_member's_sign": {"agree": 3, "disagree": 0}, "on_each_pair's_order": {"agree": 2, "disagree": 0, "too_close_to_tell": 1}, "mean_difference": -3.47, "mean_absolute_difference_as_percent_of_the_mean_size": 5.7, "mean_absolute_difference_in_changes_between_members_as_percent_of_their_mean_size": 33.3}, "LDA against r²SCAN+rVV10": {"on_each_member's_sign": {"agree": 3, "disagree": 0}, "on_each_pair's_order": {"agree": 3, "disagree": 0}, "mean_difference": -0.5, "mean_absolute_difference_as_percent_of_the_mean_size": 0.8, "mean_absolute_difference_in_changes_between_members_as_percent_of_their_mean_size": 26.7}}}, {"quantity": "1000 over the mean static permittivity", "methods_and_checks": ["DFT in VASP at 0 K, in small ordered cells, from structures that the learned potential PET-MAD proposed. Each functional has its own relaxations. A ferroelectric cell's permittivity is that of one frozen domain. So a dopant or strain that makes it more polar can lower it here, and yet raise it at room temperature, by bringing the Curie point nearer. No such permittivity has a check against measurements. Of the checks against measurements that bear on such cells, r²SCAN+rVV10 passed 2 and missed 1, as the members' records say."], "members": [{"member": "−2%", "r²SCAN+rVV10": 39.7, "PBEsol": 37.6, "LDA": 39.1}, {"member": "0%", "note": "By formal charges, its ions' shifts give a polarisation in µC/cm² of 4 in r²SCAN+rVV10, 5.4 in PBEsol and 5.7 in the LDA.", "r²SCAN+rVV10": 42.1, "PBEsol": 40.1, "LDA": 43.1}, {"member": "+2%", "note": "By formal charges, its ions' shifts give a polarisation in µC/cm² of 5.3 in r²SCAN+rVV10, 7.3 in PBEsol and 7.8 in the LDA. Its own record lists a doubt.", "r²SCAN+rVV10": 32.1, "PBEsol": 31.8, "LDA": 35.9}], "agreement": {"margin": 0.5, "all methods": {"on_each_member's_sign": {"agree": 3, "disagree": 0}, "on_each_pair's_order": {"agree": 3, "disagree": 0}}, "PBEsol against r²SCAN+rVV10": {"on_each_member's_sign": {"agree": 3, "disagree": 0}, "on_each_pair's_order": {"agree": 3, "disagree": 0}, "mean_difference": -1.47, "mean_absolute_difference_as_percent_of_the_mean_size": 3.9, "mean_absolute_difference_in_changes_between_members_as_percent_of_their_mean_size": 18.0}, "LDA against r²SCAN+rVV10": {"on_each_member's_sign": {"agree": 3, "disagree": 0}, "on_each_pair's_order": {"agree": 3, "disagree": 0}, "mean_difference": 1.4, "mean_absolute_difference_as_percent_of_the_mean_size": 4.7, "mean_absolute_difference_in_changes_between_members_as_percent_of_their_mean_size": 44.0}}}, {"quantity": "the permittivity between fields of ±1 MV/cm normal to the film", "methods_and_checks": ["DFT in VASP at 0 K, in small ordered cells, from structures that the learned potential PET-MAD proposed. Each functional has its own relaxations. For such cells it has no check against measurements."], "members": [{"member": "−2%", "r²SCAN+rVV10": 16.5, "PBEsol": 17.7, "LDA": 16.7}, {"member": "0%", "r²SCAN+rVV10": 16.7, "PBEsol": 17.7, "LDA": 17.0}, {"member": "+2%", "note": "Its own record lists a doubt.", "r²SCAN+rVV10": 15.9, "PBEsol": 16.7, "LDA": 15.9}], "agreement": {"margin": 0.5, "all methods": {"on_each_member's_sign": {"agree": 3, "disagree": 0}, "on_each_pair's_order": {"agree": 2, "disagree": 0, "too_close_to_tell": 1}}, "PBEsol against r²SCAN+rVV10": {"on_each_member's_sign": {"agree": 3, "disagree": 0}, "on_each_pair's_order": {"agree": 2, "disagree": 0, "too_close_to_tell": 1}, "mean_difference": 1.0, "mean_absolute_difference_as_percent_of_the_mean_size": 6.1, "mean_absolute_difference_in_changes_between_members_as_percent_of_their_mean_size": 50.0}, "LDA against r²SCAN+rVV10": {"on_each_member's_sign": {"agree": 3, "disagree": 0}, "on_each_pair's_order": {"agree": 2, "disagree": 0, "too_close_to_tell": 1}, "mean_difference": 0.167, "mean_absolute_difference_as_percent_of_the_mean_size": 1.0, "mean_absolute_difference_in_changes_between_members_as_percent_of_their_mean_size": 37.5}}}, {"quantity": "the gap, in eV", "methods_and_checks": ["DFT in VASP at 0 K, in small ordered cells, from structures that the learned potential PET-MAD proposed. Each functional has its own relaxations, but for the hybrids and any G₀W₀, which are on the r²SCAN+rVV10 structures. Of the checks against measurements that bear on such cells, HSE06 passed 1 and missed none, as the members' records say."], "members": [{"member": "−2%", "r²SCAN+rVV10": 4.88, "PBEsol": 4.25, "LDA": 4.25, "HSE06": 5.92, "dielectric-dependent hybrid": 6.51}, {"member": "0%", "r²SCAN+rVV10": 4.8, "PBEsol": 4.2, "LDA": 4.17, "HSE06": 5.88, "dielectric-dependent hybrid": 6.51}, {"member": "+2%", "note": "Its own record lists a doubt.", "r²SCAN+rVV10": 4.47, "PBEsol": 3.92, "LDA": 3.89, "HSE06": 5.54, "dielectric-dependent hybrid": 6.18}], "agreement": {"margin": 0.02, "all methods": {"on_each_member's_sign": {"agree": 3, "disagree": 0}, "on_each_pair's_order": {"agree": 2, "disagree": 0, "too_close_to_tell": 1}}, "PBEsol against r²SCAN+rVV10": {"on_each_member's_sign": {"agree": 3, "disagree": 0}, "on_each_pair's_order": {"agree": 3, "disagree": 0}, "mean_difference": -0.593, "mean_absolute_difference_as_percent_of_the_mean_size": 12.6, "mean_absolute_difference_in_changes_between_members_as_percent_of_their_mean_size": 19.5}, "LDA against r²SCAN+rVV10": {"on_each_member's_sign": {"agree": 3, "disagree": 0}, "on_each_pair's_order": {"agree": 3, "disagree": 0}, "mean_difference": -0.613, "mean_absolute_difference_as_percent_of_the_mean_size": 13.0, "mean_absolute_difference_in_changes_between_members_as_percent_of_their_mean_size": 12.2}, "HSE06 against r²SCAN+rVV10": {"on_each_member's_sign": {"agree": 3, "disagree": 0}, "on_each_pair's_order": {"agree": 3, "disagree": 0}, "mean_difference": 1.06, "mean_absolute_difference_as_percent_of_the_mean_size": 22.5, "mean_absolute_difference_in_changes_between_members_as_percent_of_their_mean_size": 9.8}, "dielectric-dependent hybrid against r²SCAN+rVV10": {"on_each_member's_sign": {"agree": 3, "disagree": 0}, "on_each_pair's_order": {"agree": 2, "disagree": 0, "too_close_to_tell": 1}, "mean_difference": 1.68, "mean_absolute_difference_as_percent_of_the_mean_size": 35.7, "mean_absolute_difference_in_changes_between_members_as_percent_of_their_mean_size": 19.5}}}]}